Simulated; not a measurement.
{"formula": "AgCu2NbSe4", "space_group": "P-42m", "property": "point defect", "of": {"defect": "Nb vacancy"}, "method": {"name": "HSE06 supercell at one k-point, with the atoms held where r²SCAN+rVV10 left them after a search in PBEsol, and corrected for its size", "program": "VASP 6.6.1, with our DFT code for the band gap and the permittivities, our DFT code for the search for higher spins, and pydefect 0.10.1 for the correction"}, "notes": ["Charges from +3 to −5 were calculated, in a supercell of 48 atoms whose images lie 10.0 Å apart. There, at one mean-value k-point, away from Γ, VASP relaxed 50 defect structures with PBEsol, and then, with r²SCAN+rVV10, the best at each charge that the defect held. A relaxation stops, often at its first step in the second functional, once it is predicted to gain under 4 meV more in the first or 8 meV in the second, and that gain is counted. One that runs out of steps may have up to 50 meV left. The size correction (after Kumagai and Oba) uses a static permittivity of 6.4 to 7.2 by axis.", "The remaining notes are on the crystal's structure and ground state.", "r²SCAN+rVV10 puts Cu's and Ag's filled d levels too high, so such a compound's gap is typically 0.6 to 1.1 eV too narrow, and can close."], "caution": "Some of these results are doubtful; see the notes after them.", "structure": {"cell": {"a": 5.649, "c": 6.034}, "sites": [["Ag", "1a", 0, 0, 0], ["Cu", "2f", 0.5, 0, 0.5], ["Nb", "1c", 0, 0, 0.5], ["Se", "4n", 0.2566, 0.2566, 0.274]], "relaxed_in": "r²SCAN+rVV10", "starting_structure": "a calculated one, made by putting other elements into a structure from the Materials Project or the Crystallography Open Database and relaxing it with the learned potential PET-OMat"}, "values": {"host_band_gap_eV": 2.02, "stable_charges": null, "transition_levels": [{"charges": "+1/0", "above_valence_band_eV": 0.35, "below_conduction_band_eV": 1.67}, {"charges": "0/-1", "above_valence_band_eV": null, "below_conduction_band_eV": null}, {"charges": "-1/-2", "above_valence_band_eV": 1.5, "below_conduction_band_eV": 0.52}, {"charges": "-2/-3", "above_valence_band_eV": 1.96, "below_conduction_band_eV": 0.06}]}, "ground_state": {"method": "r²SCAN+rVV10", "program": "our DFT code", "energy_above_hull_meV_per_atom": 0, "magnetic_order": "none"}, "notes_on_the_results": {"notes": ["VASP then ran HSE06 on seven of the defect's structures and on the perfect cell, with the atoms held. Those are the states that were stable in r²SCAN or might become so, and the hybrid hasn't tested any other charge. The valence-band top is the perfect cell's highest level, moved by r²SCAN's step from its k-point to the true top, and the gap of 2.0 eV is HSE06's by our DFT code.", "A hybrid can put a charge's structures and spins in another order than r²SCAN+rVV10 does, and tends to favour bonds between anions. So any other one that r²SCAN+rVV10 had relaxed was to be repeated too, if by r²SCAN+rVV10's differences of energy it would come within 0.2 eV of being stable in HSE06, within 0.5 eV at a charge that HSE06 hadn't yet run, or within 0.8 eV where it has more such bonds than r²SCAN+rVV10's choice. That added eight runs, at a charge of +1, 0, −1, −2 and −3. For the charge of 0, a state with one more such bond lies 0.28 eV below the first one that HSE06 ran, and takes its place. r²SCAN+rVV10 had put it 0.16 eV above its own choice. For the charge of −1, a state with two more such bonds and no unpaired electron lies 0.64 eV below the first one that HSE06 ran, and takes its place. r²SCAN+rVV10 had put it 0.34 eV above its own choice.", "The level (+1/0) lies 0.35 eV above the valence-band top and 1.67 eV below the conduction-band bottom. (−1/−2) lies 1.50 eV above the valence-band top and 0.52 eV below the conduction-band bottom. (−2/−3) lies 1.96 eV above the valence-band top and 0.06 eV below the conduction-band bottom.", "At a charge of −3, its 4 nearest Se (at first 2.46 Å away) move by up to 0.7 Å outwards and 0.9 Å inwards, and its 4 nearest Cu (at first 2.82 Å away) move about 0.15 Å inwards, and two Se have formed a bond of 2.50 Å. At a charge of −2, with one unpaired electron and 56% of the atoms' spin on two Se, its 4 nearest Se (at first 2.46 Å away) move by up to 0.6 Å outwards and 0.9 Å inwards, and its 4 nearest Cu (at first 2.82 Å away) move about 0.1 Å inwards, and two Se have formed a bond of 2.52 Å. At a charge of −1, one Se atom nearby moves 1.5 Å towards the site, and then has 2 Cu at 2.43 to 2.54 Å and 2 Se at 2.47 to 2.51 Å, while one other Se atom moves 0.8 Å away from the site. At a charge of 0, with one unpaired electron and 77% of the atoms' spin on two Se and one Cu, one Se atom nearby moves 2.2 Å, into the empty site, and then has 2 Cu at 2.37 to 2.41 Å, 2 Se at 2.41 to 2.76 Å and 1 Ag at 2.87 Å. At a charge of +1, one Se atom nearby moves 2.4 Å, into the empty site, and then has 2 Cu at 2.31 to 2.49 Å, 2 Se at 2.41 to 2.70 Å and 1 Ag at 2.87 Å.", "Where a closed shell's last filled and first empty orbitals lay close in energy and were at least partly localised, our DFT code relaxed it in r²SCAN+rVV10 both without spin and as a triplet. For the charge of +1, where they lay 0.32 eV apart, the triplet lies 0.05 eV higher than the closed shell. So the spin at +1 is unsure in r²SCAN+rVV10. Our DFT code then ran HSE06 on both spins, each held at its own structure in r²SCAN+rVV10. In HSE06 the triplet at +1 is 0.22 eV higher than the closed shell. At the closed shell's structure instead, the triplet lies 0.39 eV higher than the closed shell. No state with opposed spins and no net moment was sought.", "At a charge of −3 or above, the vacancy's holes can bond the anions around it in many ways. So further starting structures brought those anions together, or moved one towards the empty site. The most promising new structures, if any, were also relaxed in r²SCAN+rVV10, and count where it finds them clearly lower. A still lower one isn't ruled out. That near the conduction-band bottom, and at so high a charge, (−2/−3) may not lie in the gap at all, given the error of the correction for the cell's size.", "At a charge of 0 and +1 it has in effect become Se on Nb's site beside a vacancy of Se. No barrier to that change was calculated, so a plain vacancy may persist, with other levels. Only the nearest neighbours are listed, so longer bonds may be left out.", "The study in r²SCAN has these doubts, which the hybrid hasn't tested. With the Fermi level at the conduction-band bottom, Cu on Nb's site and a distant vacancy of Cu together may cost less, so there this vacancy may turn into such a pair.", "Separate calculations, on this crystal or similar ones, suggest that, at a charge of −1 or −2, the vacancy may have a lower structure than this search found, in which an atom of another element has left its own site for the empty one. So the values that this is estimated to change most aren't given, and others may be off by some tenths of an eV. The other values and notes are for the structures that were found, which may persist behind a barrier that wasn't calculated."], "on_the_method": {"known_error": "This sort of defect wasn't checked systematically, but donors' levels deeper than 0.1 eV were 0.3 eV from measured ones on average, and anion vacancies' 0.5 eV."}}, "run_times": {"this_property": ["Our DFT code, r²SCAN single point, 2 runs (8 atoms): 7 s (48 k-points) and 19 s (192 k-points) on 4 vCPUs (AMD EPYC).", "Our DFT code, r²SCAN single point with band energies, 2 runs (8 atoms, 48 k-points): 14 s (bands at 20 k-points) and 38 s (bands at 41 k-points) on 4 vCPUs.", "Our DFT code, HSE06 single point with band energies (8 atoms, 5×5×5 k-mesh, bands at 7 k-points): 2.3 min on 16 vCPUs (Intel Xeon).", "Our DFT code, r²SCAN single point with band energies (8 atoms, 5×5×5 k-mesh, bands at 4 k-points): 8 s on 4 vCPUs (AMD EPYC).", "Our DFT code, r²SCAN DFPT Γ-point phonons, permittivity and Born charges with their ground state (8 atoms, 5×5×5 k-mesh, further k-points of its own for the field's response): 36 s on 16 vCPUs (Intel Xeon).", "pydefect, finite-size charge corrections, 82 runs: 1 to 3 s each on 4 vCPUs, summing to 3.0 min.", "Our DFT code, r²SCAN+rVV10 relaxation of a supercell's atoms, to compare its spins, 4 runs (47 atoms, 1 k-point): from 1.8 min (4 steps) to 4.3 min (spin-polarised, 5 steps) on 4 vCPUs (Intel Xeon), summing to 11 min.", "Our DFT code, HSE06 single point of a supercell, to compare its spins, 3 runs (47 atoms, 1 k-point): from 2.3 min to 5.1 min (spin-polarised) on 4 vCPUs (Intel Xeon), summing to 12 min.", "Its runs, timed or not, include those on the perfect crystal, and the semilocal search for the defect's structures."]}}